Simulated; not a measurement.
{"material": "amorphous B₀.₆Hf₀.₄O₁.₇ on 4H-SiC", "family": "amorphous insulators on GaN and silicon carbide", "design": {"channel": "4H-SiC", "host": "B", "guest": "Hf", "share": 0.4, "nitrogen": 0}, "what": "one periodic stack of amorphous B₀.₆Hf₀.₄O₁.₇ and 4H-SiC(0001), with two interfaces", "formula": "Hf16B24C120H24O80Si120", "method": "Quenched from the melt with the learned potential PET-MAD, and partly relaxed in r²SCAN with the channel's inner planes held. The barriers use this stack's line-up, HSE06 edges for the channel, and dielectric-dependent PBE0 edges for the vibrating glass. The channel is two mirrored halves, whose backs are capped with hydrogen and face each other across a gap.", "check_against_measurements": {"summary": "Barriers for holes were compared with 18 photoemission values from three groups, mostly of simple oxides on GaN. A change of insulator within one group's values was 0.63 eV off, against 1.03 eV for predicting no change, but among the metal oxides alone it was hardly better than predicting no change. Barriers for electrons failed the same check (1.6 eV off, no better than no change), and oxynitrides, the interface's own dipole and the other properties are unchecked.", "properties": {"barrier for holes": {"bar": "missed, with an error in a change of 0.63 eV, where 0.5 was allowed and predicting no change gives 1.03", "least_change_taken_as_resolved": "0.65 eV"}}, "failed": {"barrier for electrons": "an error in a change of 1.63 eV, against a bar of 0.50 and 1.60 for predicting no change"}}, "known_limit": "Against 12 measured cases on GaN and SiC, ten of this method's conduction edges were within about 0.8 eV, as often high as low. MgO's was about 3 eV too low, and that of an oxide of Al and Ti 1.5 eV too high. So a change in the barrier for electrons between insulators was no better than predicting none.", "caveats": ["By our own rule, a cell is partly crystallised if its cations' strongest Bragg peak is over half a perfect crystal's. Glassy ones have 0.15 to 0.4 of it, and some lie between.", "The hybrid's gaps of these glasses can miss those of real films by about 2 eV either way. Silica's is 9.9 eV against a measured 8.9 (Afanas'ev and Stesmans, 2000), and MgO's barriers on GaN are 2.3 eV for holes and 0.1 for electrons, against a measured 1.2 and 2.8 (Supardan and colleagues, 2019)."], "quench_ps": 13.8, "partly_crystallised": false, "strongest_bragg_peak_of_the_cations": 0.215, "barriers_ev": {"electrons": 1.993, "holes": 2.757}, "r2scan_gap_at_one_k_point_ev": 2.482, "largest_force_left_ev_angstrom": 0.741, "structure_from_learned_potential": {"lattice_angstrom": [[9.228, 5.328, 0.0], [-9.228, 5.328, 0.0], [0.0, 0.0, 46.388]], "sites_fractional": [["Si", 0.0009, 0.4956, 0.5901], ["Si", 0.1596, 0.827, 0.5888], ["Si", 0.9933, 0.9985, 0.5907], ["Si", 0.1629, 0.3381, 0.5923], ["Si", 0.3337, 0.6737, 0.5916], ["Si", 0.3335, 0.1639, 0.5905], ["Si", 0.5024, 0.4988, 0.591], ["Si", 0.6726, 0.8359, 0.5903], ["Si", 0.5, 0.0058, 0.5902], ["Si", 0.6651, 0.3384, 0.59], ["Si", 0.8379, 0.6688, 0.5886], ["Si", 0.8253, 0.1622, 0.5916], ["C", 0.1649, 0.6643, 0.5761], ["C", 0.3293, 0.9957, 0.5771], ["C", 0.1658, 0.1683, 0.58], ["C", 0.3352, 0.5033, 0.5791], ["C", 0.5043, 0.8386, 0.5784], ["C", 0.4968, 0.332, 0.5764], ["C", 0.6677, 0.666, 0.5773], ["C", 0.8327, 0.0017, 0.576], ["C", 0.6645, 0.1711, 0.577], ["C", 0.8352, 0.5001, 0.577], ["C", 0.9997, 0.8367, 0.5757], ["C", 0.9954, 0.3282, 0.577], ["Si", 0.1663, 0.6659, 0.5361], ["Si", 0.3327, 0.9991, 0.5363], ["Si", 0.1663, 0.1673, 0.5374], ["Si", 0.3336, 0.5006, 0.5373], ["Si", 0.5009, 0.8345, 0.5369], ["Si", 0.4992, 0.333, 0.5362], ["Si", 0.6666, 0.6665, 0.5364], ["Si", 0.8333, 0.0006, 0.5361], ["Si", 0.6666, 0.1676, 0.5365], ["Si", 0.8339, 0.4997, 0.5363], ["Si", 0.9998, 0.8342, 0.5357], ["Si", 0.9989, 0.3319, 0.5366], ["C", 0.1667, 0.5, 0.523], ["C", 0.3333, 0.8333, 0.523], ["C", 0.1667, 1.0, 0.523], ["C", 0.3333, 0.3333, 0.523], ["C", 0.5, 0.6667, 0.523], ["C", 0.5, 0.1667, 0.523], ["C", 0.6667, 0.5, 0.523], ["C", 0.8333, 0.8333, 0.523], ["C", 0.6667, 1.0, 0.523], ["C", 0.8333, 0.3333, 0.523], ["C", 0.0, 0.6667, 0.523], ["C", 0.0, 0.1667, 0.523], ["Si", 0.1667, 0.5, 0.4822], ["Si", 0.3333, 0.8333, 0.4822], ["Si", 0.1667, 1.0, 0.4822], ["Si", 0.3333, 0.3333, 0.4822], ["Si", 0.5, 0.6667, 0.4822], ["Si", 0.5, 0.1667, 0.4822], ["Si", 0.6667, 0.5, 0.4822], ["Si", 0.8333, 0.8333, 0.4822], ["Si", 0.6667, 1.0, 0.4822], ["Si", 0.8333, 0.3333, 0.4822], ["Si", 0.0, 0.6667, 0.4822], ["Si", 0.0, 0.1667, 0.4822], ["C", 0.1667, 0.6667, 0.4686], ["C", 0.3333, 0.0, 0.4686], ["C", 0.1667, 0.1667, 0.4686], ["C", 0.3333, 0.5, 0.4686], ["C", 0.5, 0.8333, 0.4686], ["C", 0.5, 0.3333, 0.4686], ["C", 0.6667, 0.6667, 0.4686], ["C", 0.8333, 0.0, 0.4686], ["C", 0.6667, 0.1667, 0.4686], ["C", 0.8333, 0.5, 0.4686], ["C", 0.0, 0.8333, 0.4686], ["C", 0.0, 0.3333, 0.4686], ["Si", 0.1667, 0.6667, 0.4279], ["Si", 0.3333, 0.0, 0.4279], ["Si", 0.1667, 0.1667, 0.4279], ["Si", 0.3333, 0.5, 0.4279], ["Si", 0.5, 0.8333, 0.4279], ["Si", 0.5, 0.3333, 0.4279], ["Si", 0.6667, 0.6667, 0.4279], ["Si", 0.8333, 0.0, 0.4279], ["Si", 0.6667, 0.1667, 0.4279], ["Si", 0.8333, 0.5, 0.4279], ["Si", 0.0, 0.8333, 0.4279], ["Si", 0.0, 0.3333, 0.4279], ["C", 1.0, 0.5, 0.4145], ["C", 0.1667, 0.8333, 0.4145], ["C", 0.0, 0.0, 0.4145], ["C", 0.1667, 0.3333, 0.4145], ["C", 0.3333, 0.6667, 0.4145], ["C", 0.3333, 0.1667, 0.4145], ["C", 0.5, 0.5, 0.4145], ["C", 0.6667, 0.8333, 0.4145], ["C", 0.5, 1.0, 0.4145], ["C", 0.6667, 0.3333, 0.4145], ["C", 0.8333, 0.6667, 0.4145], ["C", 0.8333, 0.1667, 0.4145], ["Si", 1.0, 0.5, 0.3737], ["Si", 0.1667, 0.8333, 0.3737], ["Si", 0.0, 0.0, 0.3737], ["Si", 0.1667, 0.3333, 0.3737], ["Si", 0.3333, 0.6667, 0.3737], ["Si", 0.3333, 0.1667, 0.3737], ["Si", 0.5, 0.5, 0.3737], ["Si", 0.6667, 0.8333, 0.3737], ["Si", 0.5, 1.0, 0.3737], ["Si", 0.6667, 0.3333, 0.3737], ["Si", 0.8333, 0.6667, 0.3737], ["Si", 0.8333, 0.1667, 0.3737], ["C", 0.1667, 0.6667, 0.3601], ["C", 0.3333, 0.0, 0.3601], ["C", 0.1667, 0.1667, 0.3601], ["C", 0.3333, 0.5, 0.3601], ["C", 0.5, 0.8333, 0.3601], ["C", 0.5, 0.3333, 0.3601], ["C", 0.6667, 0.6667, 0.3601], ["C", 0.8333, 0.0, 0.3601], ["C", 0.6667, 0.1667, 0.3601], ["C", 0.8333, 0.5, 0.3601], ["C", 0.0, 0.8333, 0.3601], ["C", 0.0, 0.3333, 0.3601], ["H", 0.1667, 0.6667, 0.337], ["H", 0.3333, 0.0, 0.337], ["H", 0.1667, 0.1667, 0.337], ["H", 0.3333, 0.5, 0.337], ["H", 0.5, 0.8333, 0.337], ["H", 0.5, 0.3333, 0.337], ["H", 0.6667, 0.6667, 0.337], ["H", 0.8333, 0.0, 0.337], ["H", 0.6667, 0.1667, 0.337], ["H", 0.8333, 0.5, 0.337], ["H", 0.0, 0.8333, 0.337], ["H", 0.0, 0.3333, 0.337], ["Si", 0.9971, 0.5042, 0.9994], ["Si", 0.1636, 0.8467, 0.9979], ["Si", 0.9966, 0.0019, 0.0012], ["Si", 0.1654, 0.3388, 0.0014], ["Si", 0.3339, 0.6691, 0.9995], ["Si", 0.335, 0.1779, 0.0003], ["Si", 0.4958, 0.499, 0.0008], ["Si", 0.6626, 0.8376, 0.0005], ["Si", 0.4955, 0.9992, 0.9985], ["Si", 0.6652, 0.3365, 0.9996], ["Si", 0.8304, 0.6682, 0.9999], ["Si", 0.8327, 0.1709, 0.9999], ["C", 0.1653, 0.6747, 0.0109], ["C", 0.3319, 0.0069, 0.0122], ["C", 0.1644, 0.1694, 0.0138], ["C", 0.3327, 0.5028, 0.0144], ["C", 0.4979, 0.8361, 0.0141], ["C", 0.5012, 0.3372, 0.0145], ["C", 0.6639, 0.6687, 0.0127], ["C", 0.8313, 0.0028, 0.0135], ["C", 0.6635, 0.1678, 0.0124], ["C", 0.8319, 0.5033, 0.0134], ["C", 0.9959, 0.8344, 0.0137], ["C", 0.9985, 0.3391, 0.0141], ["Si", 0.1664, 0.6686, 0.0532], ["Si", 0.3331, 0.001, 0.0536], ["Si", 0.1664, 0.167, 0.0544], ["Si", 0.3334, 0.5007, 0.0546], ["Si", 0.4997, 0.8339, 0.0543], ["Si", 0.5003, 0.3337, 0.0547], ["Si", 0.6661, 0.6668, 0.0541], ["Si", 0.8329, 0.0006, 0.0543], ["Si", 0.6658, 0.1666, 0.0536], ["Si", 0.8333, 0.5005, 0.0542], ["Si", 0.9995, 0.833, 0.0543], ["Si", 0.9996, 0.3346, 0.0544], ["C", 0.1667, 0.5, 0.0677], ["C", 0.3333, 0.8333, 0.0677], ["C", 0.1667, 1.0, 0.0677], ["C", 0.3333, 0.3333, 0.0677], ["C", 0.5, 0.6667, 0.0677], ["C", 0.5, 0.1667, 0.0677], ["C", 0.6667, 0.5, 0.0677], ["C", 0.8333, 0.8333, 0.0677], ["C", 0.6667, 1.0, 0.0677], ["C", 0.8333, 0.3333, 0.0677], ["C", 0.0, 0.6667, 0.0677], ["C", 0.0, 0.1667, 0.0677], ["Si", 0.1667, 0.5, 0.1086], ["Si", 0.3333, 0.8333, 0.1086], ["Si", 0.1667, 1.0, 0.1086], ["Si", 0.3333, 0.3333, 0.1086], ["Si", 0.5, 0.6667, 0.1086], ["Si", 0.5, 0.1667, 0.1086], ["Si", 0.6667, 0.5, 0.1086], ["Si", 0.8333, 0.8333, 0.1086], ["Si", 0.6667, 1.0, 0.1086], ["Si", 0.8333, 0.3333, 0.1086], ["Si", 0.0, 0.6667, 0.1086], ["Si", 0.0, 0.1667, 0.1086], ["C", 0.1667, 0.6667, 0.1222], ["C", 0.3333, 0.0, 0.1222], ["C", 0.1667, 0.1667, 0.1222], ["C", 0.3333, 0.5, 0.1222], ["C", 0.5, 0.8333, 0.1222], ["C", 0.5, 0.3333, 0.1222], ["C", 0.6667, 0.6667, 0.1222], ["C", 0.8333, 0.0, 0.1222], ["C", 0.6667, 0.1667, 0.1222], ["C", 0.8333, 0.5, 0.1222], ["C", 0.0, 0.8333, 0.1222], ["C", 0.0, 0.3333, 0.1222], ["Si", 0.1667, 0.6667, 0.1628], ["Si", 0.3333, 0.0, 0.1628], ["Si", 0.1667, 0.1667, 0.1628], ["Si", 0.3333, 0.5, 0.1628], ["Si", 0.5, 0.8333, 0.1628], ["Si", 0.5, 0.3333, 0.1628], ["Si", 0.6667, 0.6667, 0.1628], ["Si", 0.8333, 0.0, 0.1628], ["Si", 0.6667, 0.1667, 0.1628], ["Si", 0.8333, 0.5, 0.1628], ["Si", 0.0, 0.8333, 0.1628], ["Si", 0.0, 0.3333, 0.1628], ["C", 1.0, 0.5, 0.1763], ["C", 0.1667, 0.8333, 0.1763], ["C", 0.0, 0.0, 0.1763], ["C", 0.1667, 0.3333, 0.1763], ["C", 0.3333, 0.6667, 0.1763], ["C", 0.3333, 0.1667, 0.1763], ["C", 0.5, 0.5, 0.1763], ["C", 0.6667, 0.8333, 0.1763], ["C", 0.5, 1.0, 0.1763], ["C", 0.6667, 0.3333, 0.1763], ["C", 0.8333, 0.6667, 0.1763], ["C", 0.8333, 0.1667, 0.1763], ["Si", 1.0, 0.5, 0.2171], ["Si", 0.1667, 0.8333, 0.2171], ["Si", 0.0, 0.0, 0.2171], ["Si", 0.1667, 0.3333, 0.2171], ["Si", 0.3333, 0.6667, 0.2171], ["Si", 0.3333, 0.1667, 0.2171], ["Si", 0.5, 0.5, 0.2171], ["Si", 0.6667, 0.8333, 0.2171], ["Si", 0.5, 1.0, 0.2171], ["Si", 0.6667, 0.3333, 0.2171], ["Si", 0.8333, 0.6667, 0.2171], ["Si", 0.8333, 0.1667, 0.2171], ["C", 0.1667, 0.6667, 0.2307], ["C", 0.3333, 0.0, 0.2307], ["C", 0.1667, 0.1667, 0.2307], ["C", 0.3333, 0.5, 0.2307], ["C", 0.5, 0.8333, 0.2307], ["C", 0.5, 0.3333, 0.2307], ["C", 0.6667, 0.6667, 0.2307], ["C", 0.8333, 0.0, 0.2307], ["C", 0.6667, 0.1667, 0.2307], ["C", 0.8333, 0.5, 0.2307], ["C", 0.0, 0.8333, 0.2307], ["C", 0.0, 0.3333, 0.2307], ["H", 0.1667, 0.6667, 0.2538], ["H", 0.3333, 0.0, 0.2538], ["H", 0.1667, 0.1667, 0.2538], ["H", 0.3333, 0.5, 0.2538], ["H", 0.5, 0.8333, 0.2538], ["H", 0.5, 0.3333, 0.2538], ["H", 0.6667, 0.6667, 0.2538], ["H", 0.8333, 0.0, 0.2538], ["H", 0.6667, 0.1667, 0.2538], ["H", 0.8333, 0.5, 0.2538], ["H", 0.0, 0.8333, 0.2538], ["H", 0.0, 0.3333, 0.2538], ["O", 0.8637, 0.6755, 0.6238], ["O", 0.3232, 0.2133, 0.7654], ["O", 0.484, 0.4769, 0.9651], ["O", 0.1987, 0.8327, 0.7493], ["O", 0.8486, 0.1803, 0.9653], ["O", 0.0236, 0.0366, 0.8775], ["B", 0.8321, 0.9349, 0.6397], ["O", 0.0137, 0.5203, 0.7569], ["O", 0.8794, 0.7967, 0.856], ["O", 0.8302, 0.3283, 0.9163], ["B", 0.1464, 0.8492, 0.806], ["O", 0.1585, 0.6632, 0.8567], ["B", 0.0909, 0.85, 0.6848], ["O", 0.7006, 0.8125, 0.7325], ["O", 0.988, 0.0546, 0.8281], ["B", 0.7427, 0.6097, 0.7772], ["B", 0.3174, 0.577, 0.7524], ["O", 0.701, 0.8456, 0.6252], ["B", 0.1258, 0.6191, 0.908], ["Hf", 0.8443, 0.0617, 0.7441], ["Hf", 0.9108, 0.8705, 0.8068], ["O", 0.4266, 0.9323, 0.7221], ["O", 0.2082, 0.7082, 0.709], ["O", 0.5872, 0.645, 0.6908], ["O", 0.9401, 0.2715, 0.7498], ["O", 0.0159, 0.4891, 0.6252], ["O", 0.1526, 0.3629, 0.6269], ["O", 0.3148, 0.1156, 0.7096], ["O", 0.9902, 0.7476, 0.6666], ["B", 0.6861, 0.7142, 0.7136], ["O", 0.5857, 0.9721, 0.9077], ["O", 0.9809, 0.494, 0.9632], ["O", 0.6565, 0.4767, 0.6677], ["O", 0.1185, 0.0122, 0.9221], ["O", 0.1669, 0.3484, 0.9665], ["O", 0.8612, 0.4416, 0.8543], ["Hf", 0.4433, 0.8226, 0.9348], ["B", 0.9055, 0.8858, 0.8784], ["B", 0.0441, 0.4132, 0.753], ["O", 0.0506, 0.8622, 0.7111], ["O", 0.1551, 0.8868, 0.9627], ["O", 0.4431, 0.5681, 0.7581], ["B", 0.3929, 0.3436, 0.9512], ["O", 0.2352, 0.9238, 0.6744], ["Hf", 0.6799, 0.0439, 0.6646], ["O", 0.1153, 0.9428, 0.7896], ["O", 0.821, 0.973, 0.6668], ["O", 0.4767, 0.7594, 0.8084], ["B", 0.341, 0.0611, 0.6868], ["B", 0.4165, 0.4861, 0.8432], ["O", 0.4932, 0.8621, 0.6697], ["B", 0.0583, 0.0838, 0.9085], ["Hf", 0.1881, 0.029, 0.7453], ["Hf", 0.4799, 0.5051, 0.8958], ["O", 0.2559, 0.7358, 0.9137], ["O", 0.0134, 0.7437, 0.8184], ["B", 0.6075, 0.0122, 0.8799], ["B", 0.6127, 0.4446, 0.6396], ["O", 0.8066, 0.9508, 0.7821], ["O", 0.1643, 0.5194, 0.6655], ["B", 0.5668, 0.9866, 0.7295], ["Hf", 0.8106, 0.4833, 0.9356], ["O", 0.7006, 0.6877, 0.7956], ["B", 0.9947, 0.7429, 0.6375], ["Hf", 0.3593, 0.7711, 0.8396], ["Hf", 0.2878, 0.7387, 0.6668], ["Hf", 0.9741, 0.6477, 0.859], ["B", 0.4372, 0.1088, 0.6396], ["O", 0.6783, 0.5473, 0.9136], ["O", 0.661, 0.8376, 0.9649], ["O", 0.4983, 0.0363, 0.6259], ["O", 0.3556, 0.7194, 0.7503], ["O", 0.3258, 0.6976, 0.6253], ["O", 0.8252, 0.6649, 0.9633], ["O", 0.9036, 0.4949, 0.703], ["O", 0.34, 0.2121, 0.9652], ["O", 0.3691, 0.4407, 0.816], ["O", 0.4792, 0.976, 0.964], ["B", 0.2965, 0.8006, 0.7329], ["O", 0.7857, 0.2669, 0.6739], ["O", 0.3966, 0.5842, 0.8597], ["O", 0.877, 0.6908, 0.7653], ["O", 0.5287, 0.6894, 0.9171], ["O", 0.4981, 0.9384, 0.8602], ["O", 0.4887, 0.4271, 0.8578], ["O", 0.9645, 0.9797, 0.6259], ["O", 0.7937, 0.1356, 0.6255], ["O", 0.9964, 0.6318, 0.9048], ["O", 0.1909, 0.4498, 0.7516], ["O", 0.5299, 0.4933, 0.6262], ["Hf", 0.009, 0.3262, 0.9413], ["O", 0.7639, 0.6358, 0.7105], ["B", 0.8436, 0.3812, 0.6884], ["Hf", 0.7173, 0.7378, 0.9359], ["O", 0.3437, 0.6674, 0.9652], ["O", 0.6569, 0.3589, 0.6252], ["O", 0.8405, 0.8552, 0.9042], ["O", 0.0452, 0.2604, 0.8579], ["O", 0.2729, 0.8617, 0.8128], ["B", 0.0214, 0.1288, 0.8524], ["B", 0.6657, 0.5742, 0.6871], ["B", 0.0979, 0.9657, 0.9506], ["O", 0.6462, 0.468, 0.7724], ["O", 0.0227, 0.181, 0.9159], ["O", 0.1287, 0.805, 0.6241], ["O", 0.0007, 0.9917, 0.9655], ["O", 0.4619, 0.129, 0.6687], ["O", 0.6857, 0.0518, 0.7108], ["B", 0.1131, 0.4567, 0.64], ["O", 0.7386, 0.1239, 0.87], ["O", 0.0224, 0.0567, 0.7397], ["Hf", 0.4391, 0.4022, 0.7802], ["O", 0.3531, 0.1539, 0.6258], ["Hf", 0.9054, 0.3125, 0.8765], ["Hf", 0.9929, 0.6609, 0.7333], ["Hf", 0.5848, 0.7908, 0.7741], ["O", 0.6714, 0.3537, 0.9645], ["O", 0.6128, 0.982, 0.7572], ["O", 0.1013, 0.4773, 0.9064], ["O", 0.367, 0.3463, 0.9225]]}, "structure_after_r2scan": {"lattice_angstrom": [[9.228, 5.328, 0.0], [-9.228, 5.328, 0.0], [0.0, 0.0, 46.388]], "sites_fractional": [["Si", 0.0026, 0.4953, 0.5905], ["Si", 0.1605, 0.8275, 0.5891], ["Si", 0.997, 0.998, 0.5898], ["Si", 0.1642, 0.3365, 0.5918], ["Si", 0.3359, 0.6721, 0.5916], ["Si", 0.3352, 0.1632, 0.5903], ["Si", 0.5032, 0.4978, 0.591], ["Si", 0.6753, 0.8364, 0.5908], ["Si", 0.5005, 0.0039, 0.5898], ["Si", 0.6658, 0.3367, 0.59], ["Si", 0.8391, 0.6681, 0.5893], ["Si", 0.8278, 0.1625, 0.592], ["C", 0.1668, 0.6647, 0.5767], ["C", 0.3298, 0.995, 0.5768], ["C", 0.168, 0.1681, 0.5796], ["C", 0.3363, 0.5021, 0.5789], ["C", 0.5057, 0.8372, 0.5786], ["C", 0.4981, 0.3314, 0.5763], ["C", 0.6688, 0.6659, 0.5778], ["C", 0.8346, 0.0019, 0.5762], ["C", 0.6662, 0.1699, 0.5773], ["C", 0.8363, 0.4996, 0.5774], ["C", 0.0002, 0.8349, 0.5755], ["C", 0.9967, 0.3282, 0.577], ["Si", 0.1666, 0.666, 0.5364], ["Si", 0.3324, 0.9988, 0.5362], ["Si", 0.1668, 0.1673, 0.5372], ["Si", 0.3339, 0.5004, 0.5373], ["Si", 0.5014, 0.8342, 0.537], ["Si", 0.4993, 0.3328, 0.5362], ["Si", 0.667, 0.6666, 0.5367], ["Si", 0.8335, 0.0007, 0.5362], ["Si", 0.667, 0.1676, 0.5366], ["Si", 0.8341, 0.4996, 0.5365], ["Si", 0.9998, 0.8336, 0.5357], ["Si", 0.9988, 0.3318, 0.5367], ["C", 0.1667, 0.5, 0.523], ["C", 0.3333, 0.8333, 0.523], ["C", 0.1667, 1.0, 0.523], ["C", 0.3333, 0.3333, 0.523], ["C", 0.5, 0.6667, 0.523], ["C", 0.5, 0.1667, 0.523], ["C", 0.6667, 0.5, 0.523], ["C", 0.8333, 0.8333, 0.523], ["C", 0.6667, 1.0, 0.523], ["C", 0.8333, 0.3333, 0.523], ["C", 0.0, 0.6667, 0.523], ["C", 0.0, 0.1667, 0.523], ["Si", 0.1667, 0.5, 0.4822], ["Si", 0.3333, 0.8333, 0.4822], ["Si", 0.1667, 1.0, 0.4822], ["Si", 0.3333, 0.3333, 0.4822], ["Si", 0.5, 0.6667, 0.4822], ["Si", 0.5, 0.1667, 0.4822], ["Si", 0.6667, 0.5, 0.4822], ["Si", 0.8333, 0.8333, 0.4822], ["Si", 0.6667, 1.0, 0.4822], ["Si", 0.8333, 0.3333, 0.4822], ["Si", 0.0, 0.6667, 0.4822], ["Si", 0.0, 0.1667, 0.4822], ["C", 0.1667, 0.6667, 0.4686], ["C", 0.3333, 0.0, 0.4686], ["C", 0.1667, 0.1667, 0.4686], ["C", 0.3333, 0.5, 0.4686], ["C", 0.5, 0.8333, 0.4686], ["C", 0.5, 0.3333, 0.4686], ["C", 0.6667, 0.6667, 0.4686], ["C", 0.8333, 0.0, 0.4686], ["C", 0.6667, 0.1667, 0.4686], ["C", 0.8333, 0.5, 0.4686], ["C", 0.0, 0.8333, 0.4686], ["C", 0.0, 0.3333, 0.4686], ["Si", 0.1667, 0.6667, 0.4279], ["Si", 0.3333, 0.0, 0.4279], ["Si", 0.1667, 0.1667, 0.4279], ["Si", 0.3333, 0.5, 0.4279], ["Si", 0.5, 0.8333, 0.4279], ["Si", 0.5, 0.3333, 0.4279], ["Si", 0.6667, 0.6667, 0.4279], ["Si", 0.8333, 0.0, 0.4279], ["Si", 0.6667, 0.1667, 0.4279], ["Si", 0.8333, 0.5, 0.4279], ["Si", 0.0, 0.8333, 0.4279], ["Si", 0.0, 0.3333, 0.4279], ["C", 1.0, 0.5, 0.4145], ["C", 0.1667, 0.8333, 0.4145], ["C", 0.0, 0.0, 0.4145], ["C", 0.1667, 0.3333, 0.4145], ["C", 0.3333, 0.6667, 0.4145], ["C", 0.3333, 0.1667, 0.4145], ["C", 0.5, 0.5, 0.4145], ["C", 0.6667, 0.8333, 0.4145], ["C", 0.5, 1.0, 0.4145], ["C", 0.6667, 0.3333, 0.4145], ["C", 0.8333, 0.6667, 0.4145], ["C", 0.8333, 0.1667, 0.4145], ["Si", 1.0, 0.5, 0.3737], ["Si", 0.1667, 0.8333, 0.3737], ["Si", 0.0, 0.0, 0.3737], ["Si", 0.1667, 0.3333, 0.3737], ["Si", 0.3333, 0.6667, 0.3737], ["Si", 0.3333, 0.1667, 0.3737], ["Si", 0.5, 0.5, 0.3737], ["Si", 0.6667, 0.8333, 0.3737], ["Si", 0.5, 1.0, 0.3737], ["Si", 0.6667, 0.3333, 0.3737], ["Si", 0.8333, 0.6667, 0.3737], ["Si", 0.8333, 0.1667, 0.3737], ["C", 0.1667, 0.6667, 0.3601], ["C", 0.3333, 0.0, 0.3601], ["C", 0.1667, 0.1667, 0.3601], ["C", 0.3333, 0.5, 0.3601], ["C", 0.5, 0.8333, 0.3601], ["C", 0.5, 0.3333, 0.3601], ["C", 0.6667, 0.6667, 0.3601], ["C", 0.8333, 0.0, 0.3601], ["C", 0.6667, 0.1667, 0.3601], ["C", 0.8333, 0.5, 0.3601], ["C", 0.0, 0.8333, 0.3601], ["C", 0.0, 0.3333, 0.3601], ["H", 0.1667, 0.6667, 0.337], ["H", 0.3333, 0.0, 0.337], ["H", 0.1667, 0.1667, 0.337], ["H", 0.3333, 0.5, 0.337], ["H", 0.5, 0.8333, 0.337], ["H", 0.5, 0.3333, 0.337], ["H", 0.6667, 0.6667, 0.337], ["H", 0.8333, 0.0, 0.337], ["H", 0.6667, 0.1667, 0.337], ["H", 0.8333, 0.5, 0.337], ["H", 0.0, 0.8333, 0.337], ["H", 0.0, 0.3333, 0.337], ["Si", 0.9985, 0.4996, 0.9996], ["Si", 0.1644, 0.8427, 0.9984], ["Si", 0.9974, 0.9985, 0.0016], ["Si", 0.1665, 0.3339, 0.002], ["Si", 0.335, 0.6649, 0.0001], ["Si", 0.3353, 0.1721, 0.0013], ["Si", 0.4952, 0.4936, 0.001], ["Si", 0.6627, 0.832, 0.0004], ["Si", 0.4958, 0.9946, 0.9987], ["Si", 0.6665, 0.3326, 0.9996], ["Si", 0.8314, 0.6645, 0.9999], ["Si", 0.8328, 0.166, 0.0002], ["C", 0.1661, 0.671, 0.0109], ["C", 0.3328, 0.0024, 0.0127], ["C", 0.1649, 0.1654, 0.0143], ["C", 0.3329, 0.4989, 0.0147], ["C", 0.4988, 0.8325, 0.0143], ["C", 0.5023, 0.3333, 0.0147], ["C", 0.664, 0.664, 0.0126], ["C", 0.831, 0.9983, 0.0135], ["C", 0.6638, 0.164, 0.0124], ["C", 0.8332, 0.4999, 0.0133], ["C", 0.9963, 0.8311, 0.0139], ["C", 0.9992, 0.3348, 0.0142], ["Si", 0.1664, 0.6679, 0.0533], ["Si", 0.3333, 0.0002, 0.0538], ["Si", 0.1662, 0.1663, 0.0547], ["Si", 0.3335, 0.5, 0.0547], ["Si", 0.5, 0.8334, 0.0543], ["Si", 0.5007, 0.3331, 0.0547], ["Si", 0.6659, 0.6659, 0.054], ["Si", 0.8327, 0.9997, 0.0543], ["Si", 0.6657, 0.1659, 0.0536], ["Si", 0.8334, 0.5, 0.0541], ["Si", 0.9994, 0.8323, 0.0544], ["Si", 0.9997, 0.3339, 0.0545], ["C", 0.1667, 0.5, 0.0677], ["C", 0.3333, 0.8333, 0.0677], ["C", 0.1667, 1.0, 0.0677], ["C", 0.3333, 0.3333, 0.0677], ["C", 0.5, 0.6667, 0.0677], ["C", 0.5, 0.1667, 0.0677], ["C", 0.6667, 0.5, 0.0677], ["C", 0.8333, 0.8333, 0.0677], ["C", 0.6667, 1.0, 0.0677], ["C", 0.8333, 0.3333, 0.0677], ["C", 0.0, 0.6667, 0.0677], ["C", 0.0, 0.1667, 0.0677], ["Si", 0.1667, 0.5, 0.1086], ["Si", 0.3333, 0.8333, 0.1086], ["Si", 0.1667, 1.0, 0.1086], ["Si", 0.3333, 0.3333, 0.1086], ["Si", 0.5, 0.6667, 0.1086], ["Si", 0.5, 0.1667, 0.1086], ["Si", 0.6667, 0.5, 0.1086], ["Si", 0.8333, 0.8333, 0.1086], ["Si", 0.6667, 1.0, 0.1086], ["Si", 0.8333, 0.3333, 0.1086], ["Si", 0.0, 0.6667, 0.1086], ["Si", 0.0, 0.1667, 0.1086], ["C", 0.1667, 0.6667, 0.1222], ["C", 0.3333, 0.0, 0.1222], ["C", 0.1667, 0.1667, 0.1222], ["C", 0.3333, 0.5, 0.1222], ["C", 0.5, 0.8333, 0.1222], ["C", 0.5, 0.3333, 0.1222], ["C", 0.6667, 0.6667, 0.1222], ["C", 0.8333, 0.0, 0.1222], ["C", 0.6667, 0.1667, 0.1222], ["C", 0.8333, 0.5, 0.1222], ["C", 0.0, 0.8333, 0.1222], ["C", 0.0, 0.3333, 0.1222], ["Si", 0.1667, 0.6667, 0.1628], ["Si", 0.3333, 0.0, 0.1628], ["Si", 0.1667, 0.1667, 0.1628], ["Si", 0.3333, 0.5, 0.1628], ["Si", 0.5, 0.8333, 0.1628], ["Si", 0.5, 0.3333, 0.1628], ["Si", 0.6667, 0.6667, 0.1628], ["Si", 0.8333, 0.0, 0.1628], ["Si", 0.6667, 0.1667, 0.1628], ["Si", 0.8333, 0.5, 0.1628], ["Si", 0.0, 0.8333, 0.1628], ["Si", 0.0, 0.3333, 0.1628], ["C", 1.0, 0.5, 0.1763], ["C", 0.1667, 0.8333, 0.1763], ["C", 0.0, 0.0, 0.1763], ["C", 0.1667, 0.3333, 0.1763], ["C", 0.3333, 0.6667, 0.1763], ["C", 0.3333, 0.1667, 0.1763], ["C", 0.5, 0.5, 0.1763], ["C", 0.6667, 0.8333, 0.1763], ["C", 0.5, 1.0, 0.1763], ["C", 0.6667, 0.3333, 0.1763], ["C", 0.8333, 0.6667, 0.1763], ["C", 0.8333, 0.1667, 0.1763], ["Si", 1.0, 0.5, 0.2171], ["Si", 0.1667, 0.8333, 0.2171], ["Si", 0.0, 0.0, 0.2171], ["Si", 0.1667, 0.3333, 0.2171], ["Si", 0.3333, 0.6667, 0.2171], ["Si", 0.3333, 0.1667, 0.2171], ["Si", 0.5, 0.5, 0.2171], ["Si", 0.6667, 0.8333, 0.2171], ["Si", 0.5, 1.0, 0.2171], ["Si", 0.6667, 0.3333, 0.2171], ["Si", 0.8333, 0.6667, 0.2171], ["Si", 0.8333, 0.1667, 0.2171], ["C", 0.1667, 0.6667, 0.2307], ["C", 0.3333, 0.0, 0.2307], ["C", 0.1667, 0.1667, 0.2307], ["C", 0.3333, 0.5, 0.2307], ["C", 0.5, 0.8333, 0.2307], ["C", 0.5, 0.3333, 0.2307], ["C", 0.6667, 0.6667, 0.2307], ["C", 0.8333, 0.0, 0.2307], ["C", 0.6667, 0.1667, 0.2307], ["C", 0.8333, 0.5, 0.2307], ["C", 0.0, 0.8333, 0.2307], ["C", 0.0, 0.3333, 0.2307], ["H", 0.1667, 0.6667, 0.2538], ["H", 0.3333, 0.0, 0.2538], ["H", 0.1667, 0.1667, 0.2538], ["H", 0.3333, 0.5, 0.2538], ["H", 0.5, 0.8333, 0.2538], ["H", 0.5, 0.3333, 0.2538], ["H", 0.6667, 0.6667, 0.2538], ["H", 0.8333, 0.0, 0.2538], ["H", 0.6667, 0.1667, 0.2538], ["H", 0.8333, 0.5, 0.2538], ["H", 0.0, 0.8333, 0.2538], ["H", 0.0, 0.3333, 0.2538], ["O", 0.8656, 0.6765, 0.6246], ["O", 0.3836, 0.1839, 0.7645], ["O", 0.4809, 0.4647, 0.9655], ["O", 0.2531, 0.8024, 0.753], ["O", 0.8501, 0.1731, 0.9657], ["O", 0.0364, 0.023, 0.8772], ["B", 0.8464, 0.9342, 0.6392], ["O", 0.0733, 0.4712, 0.7561], ["O", 0.9156, 0.7771, 0.8582], ["O", 0.8406, 0.3191, 0.9158], ["B", 0.2031, 0.8288, 0.8105], ["O", 0.1828, 0.635, 0.8593], ["B", 0.0981, 0.8191, 0.6874], ["O", 0.7576, 0.8025, 0.7349], ["O", 0.0535, 0.0462, 0.8268], ["B", 0.8012, 0.5875, 0.7801], ["B", 0.3843, 0.555, 0.7526], ["O", 0.7112, 0.8505, 0.6258], ["B", 0.1407, 0.6059, 0.9083], ["Hf", 0.876, 0.0245, 0.7475], ["Hf", 0.9854, 0.8832, 0.7997], ["O", 0.4714, 0.9146, 0.7251], ["O", 0.2626, 0.6841, 0.7117], ["O", 0.6442, 0.6781, 0.6883], ["O", 0.0199, 0.2318, 0.7462], ["O", 0.0196, 0.4873, 0.6257], ["O", 0.1542, 0.358, 0.6267], ["O", 0.3164, 0.0801, 0.7106], ["O", 0.9904, 0.7523, 0.6677], ["B", 0.7143, 0.6981, 0.7153], ["O", 0.6292, 0.9603, 0.9129], ["O", 0.9854, 0.4855, 0.9635], ["O", 0.6386, 0.4565, 0.6684], ["O", 0.1237, 0.011, 0.923], ["O", 0.1694, 0.338, 0.967], ["O", 0.8833, 0.4203, 0.8542], ["Hf", 0.4552, 0.813, 0.9361], ["B", 0.9265, 0.8679, 0.8788], ["B", 0.1156, 0.3738, 0.7506], ["O", 0.0731, 0.8148, 0.7156], ["O", 0.1564, 0.8833, 0.9633], ["O", 0.5102, 0.5525, 0.7602], ["B", 0.3919, 0.33, 0.9521], ["O", 0.2446, 0.8863, 0.6767], ["Hf", 0.7057, 0.0438, 0.666], ["O", 0.2022, 0.9373, 0.7938], ["O", 0.8467, 0.9762, 0.6668], ["O", 0.515, 0.7223, 0.8123], ["B", 0.343, 0.0339, 0.6866], ["B", 0.4449, 0.4428, 0.8439], ["O", 0.5188, 0.8659, 0.67], ["B", 0.0609, 0.0749, 0.9076], ["Hf", 0.2368, 0.9917, 0.7496], ["Hf", 0.4894, 0.482, 0.8972], ["O", 0.2704, 0.7244, 0.9144], ["O", 0.0618, 0.7375, 0.8201], ["B", 0.6384, 0.9801, 0.8842], ["B", 0.6064, 0.4362, 0.6395], ["O", 0.8334, 0.9456, 0.788], ["O", 0.167, 0.5103, 0.6657], ["B", 0.6131, 0.9722, 0.7316], ["Hf", 0.8201, 0.4721, 0.9355], ["O", 0.7735, 0.6881, 0.7938], ["B", 0.997, 0.7484, 0.6382], ["Hf", 0.389, 0.7226, 0.8441], ["Hf", 0.3152, 0.7271, 0.6679], ["Hf", 0.0002, 0.6275, 0.8591], ["B", 0.4347, 0.0999, 0.6387], ["O", 0.6871, 0.5368, 0.9148], ["O", 0.6589, 0.8254, 0.9648], ["O", 0.4959, 0.0284, 0.6253], ["O", 0.4148, 0.696, 0.7516], ["O", 0.3338, 0.6913, 0.6259], ["O", 0.8278, 0.6598, 0.9635], ["O", 0.9375, 0.4942, 0.704], ["O", 0.3392, 0.1996, 0.9662], ["O", 0.4129, 0.4003, 0.816], ["O", 0.4784, 0.9669, 0.9642], ["B", 0.3529, 0.7777, 0.735], ["O", 0.7855, 0.2614, 0.6777], ["O", 0.4058, 0.5344, 0.8587], ["O", 0.9335, 0.6463, 0.7667], ["O", 0.5306, 0.6685, 0.9167], ["O", 0.5271, 0.8797, 0.867], ["O", 0.5155, 0.3946, 0.8613], ["O", 0.9754, 0.9784, 0.625], ["O", 0.8014, 0.1398, 0.6264], ["O", 0.0123, 0.6188, 0.9051], ["O", 0.2648, 0.4223, 0.7501], ["O", 0.5276, 0.4896, 0.6263], ["Hf", 0.0124, 0.3136, 0.9418], ["O", 0.7234, 0.5699, 0.7157], ["B", 0.8619, 0.3787, 0.6903], ["Hf", 0.7221, 0.7308, 0.9353], ["O", 0.3498, 0.6598, 0.9659], ["O", 0.6554, 0.3547, 0.6253], ["O", 0.8508, 0.8407, 0.9034], ["O", 0.0574, 0.2384, 0.8553], ["O", 0.321, 0.8226, 0.8167], ["B", 0.0504, 0.1125, 0.8508], ["B", 0.6621, 0.5568, 0.6882], ["B", 0.101, 0.9636, 0.9513], ["O", 0.6996, 0.444, 0.7802], ["O", 0.02, 0.1709, 0.9137], ["O", 0.1293, 0.81, 0.6245], ["O", 0.0019, 0.9887, 0.9658], ["O", 0.4538, 0.1136, 0.6681], ["O", 0.7289, 0.0393, 0.713], ["B", 0.1152, 0.4512, 0.6398], ["O", 0.7544, 0.0975, 0.8713], ["O", 0.0442, 0.9775, 0.7591], ["Hf", 0.4912, 0.3727, 0.7804], ["O", 0.3544, 0.1511, 0.6256], ["Hf", 0.9209, 0.2878, 0.8769], ["Hf", 0.0587, 0.626, 0.7374], ["Hf", 0.6285, 0.77, 0.779], ["O", 0.6769, 0.3481, 0.9645], ["O", 0.6569, 0.9619, 0.7592], ["O", 0.1162, 0.4639, 0.9078], ["O", 0.3663, 0.3274, 0.9233]]}, "definitions": "The barrier for holes is the channel's valence edge less the insulator's, and that for electrons is the insulator's conduction edge less the channel's. By our own rule, the glass's valence edge passes over one filled level for every 20 anions, which in oxides usually puts it 0.2 to 0.7 eV under the highest, and with nitrogen can put it further. Its conduction edge passes over up to as many empty levels that are spread over fewer than ten atoms.", "run_times": ["r²SCAN and HSE06 on the channel's crystal (8 atoms): 8 s on 16 vCPUs (Intel Xeon).", "melt, quench and vibrations of the glass with PET-MAD, 6 runs (116 atoms): 936 to 1,379 s each on 4 vCPUs (Intel Xeon).", "r²SCAN relaxation of the glass in the DFT code, 6 runs (116 atoms): 225 to 926 s each on 16 vCPUs (AMD EPYC).", "levels of the glass in the DFT code, once with HSE06 and twice with dielectric-dependent PBE0, 6 runs (116 atoms): 407 to 708 s each on 16 vCPUs (AMD EPYC, Intel Xeon).", "melt and quench of the insulator on the channel with PET-MAD, 10 runs (288 atoms): 691 to 1,654 s each on 16 vCPUs (AMD EPYC, Intel Xeon).", "r²SCAN relaxation of the stack in the DFT code, 10 runs (384 atoms): 227 to 401 s each on 16 vCPUs (Intel Xeon)."]}